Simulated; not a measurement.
{"formula": "YSi", "space_group": "Cmcm", "property": "cell", "units": {"volume": "Å³ per atom", "a": "Å", "b": "Å", "c": "Å"}, "notes": ["A calculated cell leaves out zero-point and thermal expansion, unless its method names them.", "The starting structure is a calculated one from the Materials Project, with 4 atoms in the primitive cell.", "A method without structure_from relaxed the crystal itself. Its time sums all of its runs on this crystal, with any search of magnetic orders. A method with structure_from starts from that ground state, whose runs its time leaves out, and so does one with relaxed_again_from, which then relaxes the crystal by its own method. Runs on elements and free atoms, which many crystals share, are mostly left out too. Machines differ, so like runs' times can differ severalfold. K-points are counted before symmetry."], "calculated": {"learned potentials": [{"method": "MACE-MPA-0 (a learned potential that was trained on PBE), at its own relaxed structure and not DFT's", "program": "UPET 0.3.1; MACE 0.3.16; ASE 3.30", "calculation": "a look by learned potentials", "values": {"volume": 21.72}, "vCPU_hours": 0.5, "longest_run": "The learned potentials MACE-MPA-0, PET-MAD, PET-OMat and PET-OMATPES, relaxation in each (42 atoms): 48 s on 4 vCPUs (AMD EPYC)", "time_is_shared_with": ["PET-MAD", "PET-OMATPES", "PET-OMat"]}, {"method": "PET-MAD (a learned potential that was trained on r²SCAN), at its own relaxed structure and not DFT's", "program": "UPET 0.3.1; MACE 0.3.16; ASE 3.30", "calculation": "a look by learned potentials", "values": {"volume": 21.74}, "vCPU_hours": 0.5, "longest_run": "The learned potentials MACE-MPA-0, PET-MAD, PET-OMat and PET-OMATPES, relaxation in each (42 atoms): 48 s on 4 vCPUs (AMD EPYC)", "time_is_shared_with": ["PET-OMATPES", "PET-OMat", "MACE-MPA-0"]}, {"method": "PET-OMat (a learned potential that was trained on PBE), at its own relaxed structure and not DFT's", "program": "UPET 0.3.1; MACE 0.3.16; ASE 3.30", "calculation": "a look by learned potentials", "values": {"volume": 21.7}, "vCPU_hours": 0.5, "longest_run": "The learned potentials MACE-MPA-0, PET-MAD, PET-OMat and PET-OMATPES, relaxation in each (42 atoms): 48 s on 4 vCPUs (AMD EPYC)", "time_is_shared_with": ["PET-MAD", "PET-OMATPES", "MACE-MPA-0"]}, {"method": "PET-OMATPES (a learned potential that was trained on r²SCAN), at its own relaxed structure and not DFT's", "program": "UPET 0.3.1; MACE 0.3.16; ASE 3.30", "calculation": "a look by learned potentials", "values": {"volume": 21.74}, "vCPU_hours": 0.5, "longest_run": "The learned potentials MACE-MPA-0, PET-MAD, PET-OMat and PET-OMATPES, relaxation in each (42 atoms): 48 s on 4 vCPUs (AMD EPYC)", "time_is_shared_with": ["PET-MAD", "PET-OMat", "MACE-MPA-0"]}], "the local density approximation": [{"method": "LDA", "program": "our DFT code", "values": {"volume": 20.58, "a": 4.202, "b": 10.373, "c": 3.778}, "vCPU_hours": 0.063, "longest_run": "Our DFT code, LDA relaxation (4 atoms, 2,688 k-points, 4 steps): 8 s on 16 vCPUs (Intel Xeon)"}], "GGAs": [{"method": "BLYP", "program": "our DFT code", "values": {"volume": 22.58, "a": 4.34, "b": 10.681, "c": 3.897}, "vCPU_hours": 0.064, "longest_run": "Our DFT code, BLYP relaxation (4 atoms, 2,304 k-points, 5 steps): 8 s on 16 vCPUs (Intel Xeon)"}, {"method": "PBE", "program": "VASP 6.6.1", "values": {"volume": 21.69, "a": 4.28, "b": 10.563, "c": 3.839}}, {"method": "PBE", "program": "our DFT code", "values": {"volume": 21.7, "a": 4.281, "b": 10.561, "c": 3.84}, "vCPU_hours": 0.11, "longest_run": "Our DFT code, PBE single point (8 atoms, 256 k-points, spin-polarised, light settings): 8 s on 4 vCPUs (Intel Xeon)"}, {"method": "PBEsol", "program": "our DFT code", "values": {"volume": 21.07, "a": 4.234, "b": 10.457, "c": 3.806}, "vCPU_hours": 0.1, "longest_run": "Our DFT code, PBEsol relaxation (4 atoms, 2,600 k-points, 5 steps): 8 s on 16 vCPUs (AMD EPYC)"}, {"method": "PBEsol", "program": "VASP 6.6.1", "values": {"volume": 21.08, "a": 4.237, "b": 10.46, "c": 3.806}}, {"method": "revPBE", "program": "our DFT code", "values": {"volume": 22.04, "a": 4.304, "b": 10.618, "c": 3.859}, "vCPU_hours": 0.12, "longest_run": "Our DFT code, revPBE relaxation (4 atoms, 2,496 k-points, 5 steps): 9 s on 16 vCPUs (Intel Xeon)"}, {"method": "RPBE", "program": "our DFT code", "values": {"volume": 22.17, "a": 4.311, "b": 10.638, "c": 3.867}, "vCPU_hours": 0.15, "longest_run": "Our DFT code, RPBE relaxation (4 atoms, 2,304 k-points, 5 steps): 12 s on 16 vCPUs (Intel Xeon)"}], "GGAs with dispersion forces": [{"method": "BEEF-vdW", "program": "VASP 6.6.1", "values": {"volume": 21.57, "a": 4.276, "b": 10.539, "c": 3.83}}, {"method": "optB86b-vdW", "program": "VASP 6.6.1", "values": {"volume": 21.41, "a": 4.26, "b": 10.512, "c": 3.826}}, {"method": "PBE+D3", "program": "our DFT code", "values": {"volume": 20.99, "a": 4.234, "b": 10.441, "c": 3.798}, "vCPU_hours": 0.11, "longest_run": "Our DFT code, PBE+D3 single point with band energies (4 atoms, 576 k-points, bands at 415 k-points): 9 s on 4 vCPUs (AMD EPYC)"}, {"method": "rev-vdW-DF2", "program": "VASP 6.6.1", "values": {"volume": 21.44, "a": 4.261, "b": 10.517, "c": 3.827}}, {"method": "revPBE+D3", "program": "our DFT code", "values": {"volume": 20.71, "a": 4.217, "b": 10.396, "c": 3.779}, "vCPU_hours": 0.058, "longest_run": "Our DFT code, revPBE+D3 relaxation (4 atoms, 448 k-points, 6 steps): 6 s on 4 vCPUs (AMD EPYC)"}, {"method": "rVV10", "program": "VASP 6.6.1", "values": {"volume": 21.89, "a": 4.296, "b": 10.584, "c": 3.852}}, {"method": "vdW-DF-cx", "program": "VASP 6.6.1", "values": {"volume": 21.24, "a": 4.248, "b": 10.486, "c": 3.816}}, {"method": "vdW-DF3-opt2", "program": "VASP 6.6.1", "values": {"volume": 21.36, "a": 4.256, "b": 10.503, "c": 3.823}}], "meta-GGAs": [{"method": "LAK", "program": "VASP 6.6.1", "values": {"volume": 22.04, "a": 4.314, "b": 10.617, "c": 3.85}}, {"method": "MS2", "program": "VASP 6.6.1", "values": {"volume": 21.47, "a": 4.283, "b": 10.51, "c": 3.815}}, {"method": "revTPSS", "program": "VASP 6.6.1", "values": {"volume": 21.33, "a": 4.251, "b": 10.507, "c": 3.821}}, {"method": "r²SCAN", "program": "our DFT code", "values": {"volume": 21.73, "a": 4.287, "b": 10.561, "c": 3.84}, "vCPU_hours": 0.21, "longest_run": "Our DFT code, r²SCAN single point (8 atoms, 210 k-points, spin-polarised, light settings): 20 s on 4 vCPUs (AMD EPYC 9R45)"}, {"method": "r²SCAN", "program": "VASP 6.6.1", "values": {"volume": 21.72, "a": 4.286, "b": 10.56, "c": 3.838}}, {"method": "r²SCAN", "program": "ABINIT 10.8.3", "values": {"volume": 21.72, "a": 4.287, "b": 10.561, "c": 3.839}}, {"method": "r²SCAN+D3", "program": "our DFT code", "values": {"volume": 21.4, "a": 4.265, "b": 10.507, "c": 3.821}, "vCPU_hours": 0.17, "longest_run": "Our DFT code, r²SCAN+D3 relaxation (4 atoms, 2,496 k-points, 5 steps): 9 s on 16 vCPUs (AMD EPYC)"}, {"method": "r²SCAN+D4", "program": "our DFT code", "values": {"volume": 21.55, "a": 4.274, "b": 10.531, "c": 3.83}, "vCPU_hours": 0.2, "longest_run": "Our DFT code, r²SCAN+D4 single point (8 atoms, 192 k-points, spin-polarised, light settings): 11 s on 16 vCPUs (Intel Xeon)"}, {"method": "r²SCAN+rVV10", "program": "our DFT code", "values": {"volume": 21.58, "a": 4.276, "b": 10.535, "c": 3.832}, "vCPU_hours": 0.17, "longest_run": "Our DFT code, r²SCAN+rVV10 relaxation (4 atoms, 2,496 k-points, 5 steps): 9 s on 16 vCPUs (AMD EPYC)"}, {"method": "SCAN", "program": "VASP 6.6.1", "values": {"volume": 21.62, "a": 4.283, "b": 10.546, "c": 3.83}}], "hybrid functionals": [{"method": "B3LYP", "program": "our DFT code", "values": {"volume": 22.12, "a": 4.322, "b": 10.631, "c": 3.852}, "vCPU_hours": 0.96, "longest_run": "Our DFT code, B3LYP relaxation (4 atoms, 256 k-points, 5 steps): 2.8 min on 16 vCPUs (Intel Xeon)"}, {"method": "HSE06", "program": "our DFT code", "values": {"volume": 21.53, "a": 4.277, "b": 10.545, "c": 3.818}, "vCPU_hours": 1.2, "longest_run": "Our DFT code, HSE06 relaxation (4 atoms, 256 k-points, 5 steps): 3.5 min on 16 vCPUs (AMD EPYC)"}, {"method": "HSE06", "program": "VASP 6.6.1", "values": {"volume": 21.52, "a": 4.279, "b": 10.514, "c": 3.826}}, {"method": "HSE06+D3", "program": "our DFT code", "values": {"volume": 20.57, "a": 4.214, "b": 10.385, "c": 3.761}, "vCPU_hours": 0.93, "longest_run": "Our DFT code, HSE06+D3 relaxation (4 atoms, 256 k-points, 7 steps): 2.8 min on 16 vCPUs (AMD EPYC)"}, {"method": "HSEsol", "program": "our DFT code", "values": {"volume": 21.08, "a": 4.246, "b": 10.473, "c": 3.793}, "vCPU_hours": 2.2, "longest_run": "Our DFT code, HSEsol relaxation (4 atoms, 256 k-points, 7 steps): 7.6 min on 16 vCPUs (AMD EPYC)"}, {"method": "PBE0", "program": "our DFT code", "values": {"volume": 21.46, "a": 4.272, "b": 10.536, "c": 3.815}, "vCPU_hours": 1.1, "longest_run": "Our DFT code, PBE0 relaxation (4 atoms, 256 k-points, 5 steps): 3.2 min on 16 vCPUs (AMD EPYC)"}, {"method": "r²SCAN0", "program": "our DFT code", "values": {"volume": 21.54, "a": 4.279, "b": 10.552, "c": 3.817}, "vCPU_hours": 2.2, "longest_run": "Our DFT code, r²SCAN0 relaxation (4 atoms, 256 k-points, 6 steps): 7.3 min on 16 vCPUs (AMD EPYC)"}, {"method": "r²SCANh", "program": "our DFT code", "values": {"volume": 21.64, "a": 4.284, "b": 10.565, "c": 3.826}, "vCPU_hours": 1.2, "longest_run": "Our DFT code, r²SCANh relaxation (4 atoms, 256 k-points, 5 steps): 3.6 min on 16 vCPUs (AMD EPYC)"}]}, "without_a_value": [{"methods": ["AM05 in VASP"], "why": "Our set-up doesn't run it."}, {"methods": ["vdW-DF2 in VASP"], "why": "It gave no result. The electrons did not reach self-consistency."}, {"methods": ["optB88-vdW in VASP"], "why": "Our set-up doesn't run it."}, {"methods": ["r²SCAN-L in VASP"], "why": "Our set-up doesn't run it."}, {"methods": ["OFR2 in VASP"], "why": "Our set-up doesn't run it."}]}